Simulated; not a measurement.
{"formula": "BeH2", "space_group": "Ibam", "property": "the elastic constants, and the bulk, shear and Young's moduli", "method": {"name": "small strains, starting from the crystal as relaxed in rVV10", "program": "VASP 6.6.1", "run_in": "rVV10", "as_run": ["VASP strained the relaxed crystal, in rVV10."], "by_quantity": ["bulk modulus: rVV10, Hill's mean"], "in_general": "The cell is strained slightly along each independent direction, its atoms are relaxed, and the elastic constants are read from the stresses, in the ground state's own method and magnetic order. The moduli are Hill's means for a dense polycrystal at 0 K. They say how a perfect crystal gives at first, and nothing of when it yields or breaks. Our DFT code, VASP or ABINIT gives the forces and stresses, and our own scripts fit the constants to them. Outside our DFT code they also relax the atoms, and they correct VASP's stress for its cutoff."}, "notes": ["VASP strained the relaxed crystal, in rVV10."], "structure": {"cell": {"a": 4.117, "b": 9.033, "c": 7.643}, "sites": [["Be", "4a", 0, 0, 0.25], ["Be", "8j", 0.1263, 0.1676, 0], ["H", "8j", 0.2157, 0.8079, 0], ["H", "16k", 0.2245, 0.0874, 0.1517]], "relaxed_in": "rVV10", "starting_structure": "a measured one from the Crystallography Open Database"}, "values": {"bulk_modulus_in_GPa": 26, "shear_modulus_in_GPa": 25, "Young's_modulus_in_GPa": 57}, "notes_on_the_results": {"notes": ["Elastic constants in GPa (atoms relaxed under strains of about 1%, x along a and y in the plane of a and b): C₁₁ = 48.4, C₁₂ = 2.2, C₁₃ = 3.2, C₂₂ = 70.3, C₂₃ = 13.9, C₃₃ = 90.3, C₄₄ = 30.7, C₅₅ = 14.7, C₆₆ = 22.8.", "A polycrystal, by Hill's mean: bulk modulus 26.3 GPa, shear modulus 25.0 GPa, Young's modulus 56.9 GPa, Poisson's ratio 0.14."]}, "run_times": {"this_calculation": ["The learned potential PET-OMat, finite-difference Hessian to precondition DFT's relaxation, 7 runs (18 atoms): 7 to 10 s each on 4 vCPUs, summing to 62 s.", "VASP, rVV10 relaxation in a fixed cell for the elastic constants, 7 runs (18 atoms, 144 k-points): from 51 s (3 steps) to 98 s (5 steps) on 32 vCPUs, summing to 8.5 min.", "Together these used 4.6 vCPU-hours."]}}